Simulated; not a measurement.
{"formula": "WPt2Ag", "space_group": "P4/mmm", "property": "orbital make-up of the electronic states", "method": {"name": "r²SCAN, with Löwdin's projections of the states", "program": "our DFT code", "known_error": "In our tests on 61 crystals, our DFT code and VASP agreed within 0.05 eV on a centre and 1 point on a share nine times in ten, but another choice of orbitals often changes a share by 10 to 60% of itself, and typically moves a centre by 0.1 eV, or by 0.3 for an early metal's d and 0.7 for a metal's p."}, "notes": ["Our DFT code projects the states on free atoms' orbitals, made orthogonal by Löwdin's method, and our own script averages over energy, so counts and shares are approximate.", "A shell's centre is the mean energy of the middle 80% of its filled states, over all its element's atoms, and its marks are the means around their 10% and 90% points. Its count includes its share of the bonds, so a formally empty shell has one too.", "Energies are from the Fermi level, and states are counted down to −12 eV, or −17 for W 5d. A shell may have gaps between its marks, so its centre is a mean and needn't be a level. Weight in a distant band can pull a mark far out, and the centre too.", "Densities of states are of both spins, and are converged to about 5%, except beside narrow peaks and in dips. Those at the Fermi level are averaged over about 0.1 eV, so beside a steep edge they take in its tail.", "The rest of the states lies in shells that aren't named, such as most elements' outer s, or in no orbital, as between the atoms. Most metals' empty p shells aren't projected on, so their neighbours' counts and shares take in part of that weight.", "These states are calculated without spin–orbit coupling, which would split Pt 5d and W 5d."], "values": {"filled_shells": {"W 5d": {"electrons_per_atom": 4.9, "centre_eV": -3.46, "lower_mark_eV": -6.5, "upper_mark_eV": -0.6}, "Pt 5d": {"electrons_per_atom": 8.9, "centre_eV": -3.85, "lower_mark_eV": -6.2, "upper_mark_eV": -1.5}, "Ag 4d": {"electrons_per_atom": 9.8, "centre_eV": -4.42, "lower_mark_eV": -6.0, "upper_mark_eV": -2.6}}, "states_at_the_fermi_level_per_eV_per_atom": 0.42, "mean_states_per_eV_per_atom_in_ranges_from_the_fermi_level": {"−1.5 to 0 eV": 0.63, "−0.3 to 0 eV": 0.52, "0 to 0.3 eV": 0.37, "0 to 1.5 eV": 0.5}, "shares_at_the_fermi_level_percent": {"W 5d": 43, "Pt 5d": 39, "Ag 4d": 3, "the rest": 14}, "states_at_the_fermi_level_per_eV_per_atom_of_its_element": {"W 5d": 0.72, "Pt 5d": 0.33, "Ag 4d": 0.058}}, "structure": {"cell": {"a": 2.813, "c": 7.968}, "sites": [["W", "1a", 0, 0, 0], ["Pt", "2h", 0.5, 0.5, 0.2326], ["Ag", "1b", 0, 0, 0.5]], "relaxed_in": "r²SCAN", "starting_structure": "a calculated one from the Alexandria database"}, "ground_state": {"method": "r²SCAN", "program": "our DFT code", "energy_above_hull_meV_per_atom": 48, "magnetic_order": "none"}, "notes_on_the_results": {"notes": ["Within 1.5 eV of the Fermi level the density of states, per eV and atom and averaged over about 0.1 eV, is highest (0.88) at the lower end of that range. Within 1.5 eV of the Fermi level it is lowest (0.36) at +0.10 eV."]}, "run_times": {"this_property": ["Our DFT code, r²SCAN single point with density of states (4 atoms, 845 k-points, 4,761-point k-mesh for the density of states): 22 s on 4 vCPUs (AMD EPYC)."]}}